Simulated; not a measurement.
{"formula": "Fe3Ni2N", "space_group": "P4_132", "property": "Bader charges", "method": {"name": "r²SCAN, with Bader's analysis of the density", "program": "our DFT code", "known_error": "In our tests on over 100 crystals, our DFT code's and VASP's mean charges of an element differed by 0.01 e in the median, and by about 0.3 e at most, in perchlorates, where our DFT code's match a calculation with all the electrons."}, "notes": ["A Bader charge is not an oxidation state: in a salt it's usually smaller, and in an alloy it also counts how the atoms share the space.", "Our own script averages the atoms' charges, and gives any maximum of the density on a bond between two like atoms of a non-metal or metalloid to those atoms.", "Electrons between the atoms, as in an electride, count as an atom's unless the density has a maximum there.", "The remaining notes are on the crystal's structure and ground state.", "r²SCAN can give a metal moments that are too large, or that the real one lacks, and can choose the wrong order."], "structure": {"cell": {"a": 6.259}, "sites": [["Fe", "12d", 0.125, 0.2059, 0.4559], ["Ni", "8c", 0.0677, 0.0677, 0.0677], ["N", "4a", 0.375, 0.375, 0.375]], "relaxed_in": "r²SCAN", "starting_structure": "a calculated one from the Alexandria database"}, "values": {"mean_charges_e": {"Fe": 0.66, "Ni": -0.27, "N": -1.44}, "mean_basin_volumes_Å3": {"Fe": 9.8, "Ni": 11.7, "N": 8.6}}, "ground_state": {"method": "r²SCAN", "program": "our DFT code", "energy_above_hull_meV_per_atom": 48, "magnetic_order": "ferromagnetic"}, "run_times": {"this_property": ["Our DFT code, r²SCAN single point with Bader charges (24 atoms, 500 k-points, spin-polarised): 97 s on 16 vCPUs (Intel Xeon)."]}}